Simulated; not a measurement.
{"formula": "MnO2", "space_group": "P4_2/mnm", "property": "surface energy and band edges", "of": {"face": "(2 1 0)", "termination": "half a plane of Mn, with O at 0.60 Å beneath it as cut"}, "method": {"name": "r²SCAN+U (U = 1.7 eV on Mn) on a slab, with HSE06 for the band edges that are marked so", "program": "dft"}, "notes": ["Those differ slightly, which adds to the error of any difference between the runs, and can by itself fail a check.", "The cut leaves half of one plane on each side, and a face that ends in a whole plane can have very different values.", "The cut breaks 17.7 Mn–O (1.88 to 1.89 Å) bonds per nm², for the two new faces together.", "With a U, the d or f electrons at a face may have several states, and no other was sought.", "The slab is bare and stoichiometric. A learned potential (PET-OMat) chose its cut and starting positions, from which r²SCAN+U relaxed it, with its middle held.", "The remaining notes are on the crystal's structure and ground state.", "In our tests on oxides, the gap in r²SCAN with a U missed measured ones by 0.5 eV on average, and was about as often too wide as too narrow.", "r²SCAN+U can choose the wrong magnetic order, or give one to a crystal that really has none."], "caution": "Some of these results are doubtful; see the notes after them.", "structure": {"cell": {"a": 4.387, "c": 2.88}, "sites": [["Mn", "2a", 0, 0, 0], ["O", "4f", 0.3052, 0.3052, 0]], "relaxed_in": "r²SCAN+U (U = 1.7 eV on Mn)", "starting_structure": "a measured one from the Crystallography Open Database", "slab": {"atoms": 108, "thickness_A": 17.7, "surface_cell": {"a": 5.76, "b": 9.81, "gamma": 90.0}}}, "values": {"surface_energy_J_per_m2": null, "ionisation_energy_eV": null, "electron_affinity_eV": null}, "ground_state": {"method": "r²SCAN+U", "program": "dft", "energy_above_hull_meV_per_atom": 0, "magnetic_order": "antiferromagnetic"}, "notes_on_the_results": {"notes": ["The slab, or the cell that it's set against, may not have kept the crystal's state of spins and orbitals, since the slab has under a quarter of that cell's gap. So its figures are unreliable, and none is given as a value."], "on_the_method": {"known_error": "None applies, since it gives no value."}}, "run_times": {"this_property": ["The learned potential PET-OMat, first guess at the structure, which DFT may not use (6 atoms): 10 s on 4 vCPUs (Intel Xeon).", "The learned potential PET-OMat, screening and relaxations of candidate slabs, 3 runs (at most 96 atoms): from 30 s (1 face) to 3.8 min (13 faces) on 16 vCPUs, summing to 6.8 min.", "r²SCAN+U relaxation in a fixed cell, with its SCF unconverged (24 atoms, 32 k-points, spin-polarised, cell with vacuum, 2 steps): 3.9 min on 16 vCPUs (AMD EPYC).", "r²SCAN+U relaxation in a fixed cell (24 atoms, 32 k-points, spin-polarised, cell with vacuum, 7 steps): 13 min on 16 vCPUs (AMD EPYC).", "r²SCAN+U relaxation in a fixed cell, 7 runs (spin-polarised, cell with vacuum): from 39 s (24 atoms, 78 k-points, 4 steps) to 7.5 min (108 atoms, 28 k-points, 7 steps) on 16 vCPUs (AMD EPYC), summing to 17 min.", "r²SCAN+U single point, 12 runs (spin-polarised): from 21 s (6 atoms, 3,876 k-points) to 6.2 min (108 atoms, 60 k-points, cell with vacuum) on 16 vCPUs (AMD EPYC), summing to 23 min.", "r²SCAN+U single point, 4 runs (spin-polarised): from 14 s (6 atoms, 540 k-points) to 43 s (24 atoms, 24 k-points, cell with vacuum) on 4 vCPUs (AMD EPYC), summing to 1.7 min.", "HSE06 single point with band energies (6 atoms, 175 k-points, bands at 4 k-points, spin-polarised): 10 s on 16 vCPUs (AMD EPYC).", "r²SCAN+U single point with band energies, 2 runs (6 atoms, bands at 1 k-point, spin-polarised): 7 s (175 k-points) and 10 s (490 k-points) on 4 vCPUs (AMD EPYC).", "r²SCAN+U single point with band energies (36 atoms, 70 k-points, bands at 51 k-points, spin-polarised, cell with vacuum): 2.2 min on 16 vCPUs (AMD EPYC).", "HSE06 single point, 2 runs (24 atoms, spin-polarised, cell with vacuum): 12 min (24 k-points) and 16 min (28 k-points) on 16 vCPUs (AMD EPYC).", "HSE06 single point (72 atoms, 12 k-points, spin-polarised, cell with vacuum): 3.4 h on 32 vCPUs (AMD EPYC).", "Together these used 135 vCPU-hours.", "These runs were for 4 cuts of its faces together."]}}